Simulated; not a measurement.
{"material": "amorphous Al₀.₇La₀.₃O₁.₅ on Si", "family": "amorphous insulators on silicon, germanium and other cubic channels", "design": {"channel": "Si", "host": "Al", "guest": "La", "share": 0.3, "nitrogen": 0}, "what": "one periodic stack of amorphous Al₀.₇La₀.₃O₁.₅ and Si(001), with two interfaces", "formula": "Al35La15O91Si88", "method": "A stack is periodic, with two abrupt interfaces on Si(001), and has no native oxide, interlayer, hydrogen or fixed charge. The insulator has just enough extra anions to take the electrons of the faces' cut bonds. The insulator was melted and quenched between the faces by the learned potential PET-MAD, with every mass set to 25 u, under restraints that keep the channel whole, its back bonds free of anions, the anions apart and the film unpolarised. Then r²SCAN relaxed it for up to about eight steps at one k-point, with the channel's inner planes held, and lined up the two sides by the potentials at their atoms. The insulator's edges are medians over 6 cells of the glass alone, which PET-MAD quenched and r²SCAN relaxed. They are from PBE0 with 1/ε∞ of exact exchange, in one snapshot of PET-MAD's zero-point and 300 K vibrations. The channel's edges are HSE06's at r²SCAN's lattice, with the valence edge raised as spin–orbit coupling raises r²SCAN's. The code is our DFT code, but for the channel's lattice and spin–orbit shift and the glass's ε∞, which are VASP's.", "check_against_measurements": {"summary": "This method failed its check, against internal photoemission from one group on 12 channels and photoemission from seven groups on silicon. Between channels, a change in the insulator's conduction edge over the channel's valence edge was 0.68 eV off (root mean square), where 0.5 was allowed and predicting no change gives 0.70. A change of insulator was 0.69 eV off for electrons, against 0.64, and 0.87 for holes, against 0.92. Without silica, both were about twice as far off as predicting no change. Against internal photoemission, the conduction edges of insulators other than silica lay 0.5 eV too low on silicon, on average, and 0.5 eV too high on germanium. Barriers for holes were 0.7 eV too high on average, and Al₂O₃'s and HfO₂'s on silicon 0.9 to 2.3 eV too high. Nine of the alloy channels weren't compared, SiGe among them. The channel's gap, which the barrier for electrons subtracts, is unchecked, as are the density, the permittivity and the bonds.", "properties": {}}, "caveats": ["The potential feels no long-range field, and it sets where the ions near the interface end up, and so the interface's dipole. Melting eight pairs again in r²SCAN moved their mean barriers by up to 0.7 eV, and the standard errors leave that out.", "A stack has a gap if r²SCAN gives it over 0.3 eV at its one k-point. The others are averaged in, and the mean is unsound if they are the majority.", "By our own rule, a cell is partly crystallised if its cations' strongest Bragg peak is over half a perfect crystal's. Glassy ones have 0.15 to 0.4 of it, and some lie between.", "The hybrid's gaps of these glasses can miss those of real films by about 2 eV either way. Silica's is 9.9 eV against a measured 8.9 (Afanas'ev and Stesmans, 2000)."], "why_null": "On silicon, melts by this potential put the conduction edges of Al₂O₃, AlN and ZrO₂ 0.9 to 1.7 eV below those from internal photoemission, so such melts' barriers are left null where the cations are mostly Al or mostly Zr.", "against_photoemission": "This very pair wasn't compared. In the check's AlLaO₃ on Si, the insulator's conduction edge over the channel's valence edge is within 0.1 eV of one group's measured value, and the barrier for holes is 0.36 eV above what follows from that group's gap of the insulator. This design may miss by another amount.", "this_stack": {"electron_barrier_ev": null, "hole_barrier_ev": null, "r2scan_gap_at_one_k_point_ev": 1.176}, "mean_of_all_stacks": {"electron_barrier_ev": null, "hole_barrier_ev": null, "percent_with_a_gap": 100.0}, "partly_crystallised": false, "strongest_bragg_peak_of_the_cations": 0.215, "mean_atom_of_the_channel_faces": {"bonds_to_insulator_anions": 2.0, "bonds_to_insulator_cations": 0.0, "bonds_along_the_face": 0.0, "share_with_under_four_bonds": 0.0}, "largest_force_left_ev_angstrom": 0.121, "quench_ps": 13.8, "structure_from_learned_potential": {"lattice_angstrom": [[10.88, 0.0, 0.0], [0.0, 10.88, 0.0], [0.0, 0.0, 32.389]], "sites_fractional": [["Si", 0.9857, 0.9716, 0.4186], ["Si", 0.2753, 0.2797, 0.4172], ["Si", 0.0187, 0.5083, 0.4204], ["Si", 0.2176, 0.7209, 0.42], ["Si", 0.5111, 0.0189, 0.4224], ["Si", 0.7297, 0.2164, 0.4194], ["Si", 0.4842, 0.4789, 0.4221], ["Si", 0.7689, 0.7714, 0.4206], ["Si", 0.1301, 0.3799, 0.3758], ["Si", 0.3746, 0.1255, 0.3787], ["Si", 0.1229, 0.865, 0.3762], ["Si", 0.3748, 0.6234, 0.3809], ["Si", 0.6276, 0.3715, 0.3802], ["Si", 0.878, 0.119, 0.3781], ["Si", 0.6226, 0.8768, 0.3799], ["Si", 0.875, 0.6228, 0.3804], ["Si", 0.0014, 0.2497, 0.3367], ["Si", 0.2488, 0.9993, 0.337], ["Si", 0.9947, 0.7453, 0.3352], ["Si", 0.2538, 0.504, 0.335], ["Si", 0.5007, 0.2497, 0.3363], ["Si", 0.7487, 0.998, 0.336], ["Si", 0.4994, 0.7494, 0.3379], ["Si", 0.7494, 0.4997, 0.3376], ["Si", 0.125, 0.125, 0.2939], ["Si", 0.375, 0.375, 0.2939], ["Si", 0.125, 0.625, 0.2939], ["Si", 0.375, 0.875, 0.2939], ["Si", 0.625, 0.125, 0.2939], ["Si", 0.875, 0.375, 0.2939], ["Si", 0.625, 0.625, 0.2939], ["Si", 0.875, 0.875, 0.2939], ["Si", 0.0, 0.0, 0.2519], ["Si", 0.25, 0.25, 0.2519], ["Si", 0.0, 0.5, 0.2519], ["Si", 0.25, 0.75, 0.2519], ["Si", 0.5, 0.0, 0.2519], ["Si", 0.75, 0.25, 0.2519], ["Si", 0.5, 0.5, 0.2519], ["Si", 0.75, 0.75, 0.2519], ["Si", 0.125, 0.375, 0.2099], ["Si", 0.375, 0.125, 0.2099], ["Si", 0.125, 0.875, 0.2099], ["Si", 0.375, 0.625, 0.2099], ["Si", 0.625, 0.375, 0.2099], ["Si", 0.875, 0.125, 0.2099], ["Si", 0.625, 0.875, 0.2099], ["Si", 0.875, 0.625, 0.2099], ["Si", 0.0, 0.25, 0.168], ["Si", 0.25, 0.0, 0.168], ["Si", 0.0, 0.75, 0.168], ["Si", 0.25, 0.5, 0.168], ["Si", 0.5, 0.25, 0.168], ["Si", 0.75, 0.0, 0.168], ["Si", 0.5, 0.75, 0.168], ["Si", 0.75, 0.5, 0.168], ["Si", 0.125, 0.125, 0.126], ["Si", 0.375, 0.375, 0.126], ["Si", 0.125, 0.625, 0.126], ["Si", 0.375, 0.875, 0.126], ["Si", 0.625, 0.125, 0.126], ["Si", 0.875, 0.375, 0.126], ["Si", 0.625, 0.625, 0.126], ["Si", 0.875, 0.875, 0.126], ["Si", 0.0007, 0.9991, 0.0869], ["Si", 0.2513, 0.2445, 0.0848], ["Si", 0.0001, 0.4986, 0.0842], ["Si", 0.2558, 0.7454, 0.0822], ["Si", 0.4993, 0.9986, 0.0808], ["Si", 0.7467, 0.2535, 0.0819], ["Si", 0.5031, 0.4995, 0.0817], ["Si", 0.7436, 0.7562, 0.0853], ["Si", 0.1201, 0.362, 0.044], ["Si", 0.367, 0.1209, 0.0392], ["Si", 0.1265, 0.8789, 0.0458], ["Si", 0.3776, 0.6185, 0.0362], ["Si", 0.63, 0.3824, 0.0361], ["Si", 0.8758, 0.1181, 0.045], ["Si", 0.6239, 0.8695, 0.0372], ["Si", 0.8723, 0.6325, 0.0472], ["Si", 0.0164, 0.2146, 0.0017], ["Si", 0.2213, 0.0049, 0.9967], ["Si", 0.9849, 0.7699, 0.0074], ["Si", 0.2528, 0.4661, 0.0008], ["Si", 0.4708, 0.2717, 0.0005], ["Si", 0.7789, 0.979, 0.0006], ["Si", 0.5334, 0.7159, 0.9926], ["Si", 0.7611, 0.5308, 0.997], ["O", 0.1402, 0.1347, 0.6746], ["Al", 0.3332, 0.4977, 0.6788], ["O", 0.2207, 0.3314, 0.6167], ["O", 0.162, 0.2962, 0.8369], ["Al", 0.118, 0.1434, 0.4886], ["O", 0.8897, 0.8758, 0.9859], ["Al", 0.282, 0.0243, 0.6548], ["O", 0.9112, 0.9315, 0.6572], ["O", 0.3965, 0.3923, 0.8163], ["Al", 0.6872, 0.6697, 0.5939], ["O", 0.8671, 0.5118, 0.9621], ["Al", 0.6061, 0.4369, 0.6384], ["O", 0.7973, 0.373, 0.8204], ["O", 0.2748, 0.6337, 0.659], ["O", 0.9891, 0.7939, 0.5347], ["O", 0.3844, 0.3717, 0.4364], ["Al", 0.9322, 0.7181, 0.5787], ["O", 0.2535, 0.7921, 0.4613], ["O", 0.5843, 0.1899, 0.8319], ["Al", 0.2199, 0.7363, 0.6233], ["O", 0.371, 0.8647, 0.7915], ["Al", 0.6398, 0.1329, 0.7861], ["La", 0.2604, 0.7208, 0.9232], ["O", 0.5413, 0.5282, 0.4669], ["O", 0.4572, 0.9776, 0.4667], ["Al", 0.0342, 0.826, 0.6619], ["Al", 0.8972, 0.3284, 0.4916], ["Al", 0.804, 0.9516, 0.6142], ["O", 0.8075, 0.5797, 0.8681], ["La", 0.2228, 0.4356, 0.776], ["O", 0.7873, 0.581, 0.7552], ["O", 0.4825, 0.7554, 0.9477], ["La", 0.2335, 0.3397, 0.9052], ["La", 0.9256, 0.7526, 0.7621], ["O", 0.7957, 0.1416, 0.6886], ["Al", 0.4428, 0.6682, 0.5617], ["O", 0.3707, 0.1709, 0.6706], ["La", 0.1941, 0.8505, 0.5218], ["O", 0.4096, 0.253, 0.563], ["O", 0.3956, 0.5498, 0.7254], ["O", 0.7339, 0.3357, 0.9026], ["Al", 0.0976, 0.8837, 0.8276], ["O", 0.71, 0.7249, 0.4638], ["O", 0.9036, 0.16, 0.8836], ["O", 0.3105, 0.6133, 0.8066], ["O", 0.6705, 0.3715, 0.682], ["Al", 0.8213, 0.4243, 0.58], ["O", 0.5453, 0.0169, 0.7593], ["O", 0.2017, 0.2311, 0.4564], ["La", 0.854, 0.9624, 0.5133], ["La", 0.5756, 0.3814, 0.5272], ["Al", 0.2394, 0.2648, 0.6662], ["O", 0.4027, 0.2237, 0.8863], ["O", 0.3565, 0.1352, 0.8028], ["O", 0.7975, 0.3923, 0.5275], ["O", 0.7743, 0.0574, 0.8027], ["O", 0.1383, 0.2027, 0.7638], ["Al", 0.1299, 0.0854, 0.7268], ["Al", 0.3343, 0.1076, 0.5623], ["O", 0.6513, 0.9925, 0.6241], ["Al", 0.414, 0.5369, 0.8464], ["O", 0.1663, 0.4975, 0.9598], ["La", 0.9361, 0.1975, 0.8091], ["O", 0.2421, 0.0684, 0.604], ["O", 0.8737, 0.8771, 0.4358], ["O", 0.6646, 0.9293, 0.5213], ["O", 0.7961, 0.8007, 0.5943], ["Al", 0.7677, 0.2832, 0.7138], ["O", 0.5342, 0.1999, 0.9636], ["O", 0.9955, 0.5247, 0.8057], ["O", 0.1088, 0.0439, 0.8298], ["O", 0.6461, 0.2326, 0.7458], ["O", 0.2095, 0.8244, 0.8616], ["O", 0.9275, 0.3413, 0.6065], ["La", 0.5655, 0.1055, 0.6822], ["O", 0.041, 0.7372, 0.7056], ["O", 0.9908, 0.0106, 0.7366], ["O", 0.9358, 0.8725, 0.8376], ["O", 0.9661, 0.4361, 0.4596], ["O", 0.731, 0.9226, 0.8821], ["O", 0.6188, 0.1212, 0.4318], ["O", 0.0441, 0.0147, 0.4639], ["Al", 0.5157, 0.9161, 0.6063], ["O", 0.1185, 0.1133, 0.9826], ["Al", 0.8615, 0.4606, 0.7797], ["O", 0.4399, 0.4251, 0.6424], ["O", 0.2473, 0.9194, 0.9575], ["Al", 0.9661, 0.5455, 0.8604], ["O", 0.048, 0.7008, 0.9689], ["O", 0.9937, 0.4178, 0.8966], ["O", 0.6515, 0.6242, 0.9778], ["O", 0.8881, 0.337, 0.7454], ["O", 0.0528, 0.7352, 0.6157], ["O", 0.541, 0.7609, 0.5945], ["O", 0.9988, 0.219, 0.5146], ["Al", 0.6264, 0.868, 0.7559], ["La", 0.2806, 0.7591, 0.7287], ["Al", 0.2005, 0.1605, 0.8122], ["O", 0.526, 0.7743, 0.7291], ["O", 0.0516, 0.6383, 0.8941], ["Al", 0.3229, 0.7622, 0.8282], ["O", 0.1258, 0.7976, 0.7832], ["O", 0.9498, 0.2612, 0.9605], ["O", 0.8401, 0.5855, 0.5834], ["O", 0.1189, 0.614, 0.4345], ["La", 0.9245, 0.9741, 0.9132], ["O", 0.2741, 0.0003, 0.7296], ["O", 0.62, 0.6037, 0.5439], ["Al", 0.8626, 0.0047, 0.7046], ["O", 0.4276, 0.948, 0.65], ["O", 0.7858, 0.2444, 0.4645], ["O", 0.1934, 0.8739, 0.6569], ["O", 0.5739, 0.5158, 0.8591], ["La", 0.6067, 0.5887, 0.7173], ["O", 0.4409, 0.9797, 0.5586], ["O", 0.4679, 0.7545, 0.5121], ["Al", 0.7799, 0.9175, 0.8306], ["Al", 0.5944, 0.6628, 0.4933], ["Al", 0.4366, 0.2478, 0.8348], ["Al", 0.7171, 0.4432, 0.8615], ["La", 0.6183, 0.1453, 0.9054], ["O", 0.8867, 0.039, 0.5791], ["O", 0.4362, 0.714, 0.8637], ["O", 0.6906, 0.8146, 0.8027], ["La", 0.0402, 0.1868, 0.5937], ["O", 0.2944, 0.7371, 0.5759], ["O", 0.4075, 0.505, 0.5629], ["O", 0.3575, 0.3664, 0.9822], ["O", 0.7592, 0.8985, 0.7262], ["O", 0.2329, 0.3874, 0.7005], ["La", 0.6281, 0.7122, 0.8894], ["O", 0.6628, 0.382, 0.5923], ["O", 0.7584, 0.0404, 0.9554], ["O", 0.2165, 0.0755, 0.5249], ["Al", 0.3833, 0.0073, 0.7705], ["Al", 0.3582, 0.3801, 0.5941], ["Al", 0.89, 0.3012, 0.9128], ["O", 0.3177, 0.5163, 0.8902], ["Al", 0.5113, 0.9158, 0.5127], ["Al", 0.0142, 0.557, 0.9411], ["O", 0.6458, 0.593, 0.6419]]}, "structure_after_r2scan": {"lattice_angstrom": [[10.88, 0.0, 0.0], [0.0, 10.88, 0.0], [0.0, 0.0, 32.389]], "sites_fractional": [["Si", 0.9908, 0.9722, 0.4182], ["Si", 0.2778, 0.2811, 0.4153], ["Si", 0.0236, 0.5099, 0.4188], ["Si", 0.2227, 0.7208, 0.4179], ["Si", 0.5164, 0.0215, 0.4217], ["Si", 0.7298, 0.2231, 0.4192], ["Si", 0.4866, 0.4794, 0.4207], ["Si", 0.7729, 0.7747, 0.4194], ["Si", 0.1322, 0.3808, 0.3745], ["Si", 0.3769, 0.125, 0.3784], ["Si", 0.1259, 0.8662, 0.3756], ["Si", 0.3788, 0.6239, 0.3797], ["Si", 0.6284, 0.3729, 0.3788], ["Si", 0.8812, 0.1228, 0.3795], ["Si", 0.6257, 0.879, 0.3795], ["Si", 0.8766, 0.6232, 0.3803], ["Si", 0.0023, 0.2506, 0.3363], ["Si", 0.2504, 0.0003, 0.3364], ["Si", 0.9959, 0.7462, 0.335], ["Si", 0.2556, 0.5052, 0.3343], ["Si", 0.5012, 0.2498, 0.3357], ["Si", 0.7519, 0.0013, 0.3362], ["Si", 0.5018, 0.7514, 0.3372], ["Si", 0.7509, 0.5011, 0.3369], ["Si", 0.125, 0.125, 0.2939], ["Si", 0.375, 0.375, 0.2939], ["Si", 0.125, 0.625, 0.2939], ["Si", 0.375, 0.875, 0.2939], ["Si", 0.625, 0.125, 0.2939], ["Si", 0.875, 0.375, 0.2939], ["Si", 0.625, 0.625, 0.2939], ["Si", 0.875, 0.875, 0.2939], ["Si", 0.0, 0.0, 0.2519], ["Si", 0.25, 0.25, 0.2519], ["Si", 0.0, 0.5, 0.2519], ["Si", 0.25, 0.75, 0.2519], ["Si", 0.5, 0.0, 0.2519], ["Si", 0.75, 0.25, 0.2519], ["Si", 0.5, 0.5, 0.2519], ["Si", 0.75, 0.75, 0.2519], ["Si", 0.125, 0.375, 0.2099], ["Si", 0.375, 0.125, 0.2099], ["Si", 0.125, 0.875, 0.2099], ["Si", 0.375, 0.625, 0.2099], ["Si", 0.625, 0.375, 0.2099], ["Si", 0.875, 0.125, 0.2099], ["Si", 0.625, 0.875, 0.2099], ["Si", 0.875, 0.625, 0.2099], ["Si", 0.0, 0.25, 0.168], ["Si", 0.25, 0.0, 0.168], ["Si", 0.0, 0.75, 0.168], ["Si", 0.25, 0.5, 0.168], ["Si", 0.5, 0.25, 0.168], ["Si", 0.75, 0.0, 0.168], ["Si", 0.5, 0.75, 0.168], ["Si", 0.75, 0.5, 0.168], ["Si", 0.125, 0.125, 0.126], ["Si", 0.375, 0.375, 0.126], ["Si", 0.125, 0.625, 0.126], ["Si", 0.375, 0.875, 0.126], ["Si", 0.625, 0.125, 0.126], ["Si", 0.875, 0.375, 0.126], ["Si", 0.625, 0.625, 0.126], ["Si", 0.875, 0.875, 0.126], ["Si", 0.0002, 0.0003, 0.0876], ["Si", 0.2494, 0.2462, 0.085], ["Si", 0.9993, 0.4998, 0.0846], ["Si", 0.2554, 0.7465, 0.0823], ["Si", 0.4973, 0.9999, 0.0811], ["Si", 0.7451, 0.2551, 0.0827], ["Si", 0.5027, 0.5007, 0.0813], ["Si", 0.7422, 0.756, 0.0852], ["Si", 0.1185, 0.3654, 0.0438], ["Si", 0.3656, 0.1236, 0.0397], ["Si", 0.1254, 0.8802, 0.0465], ["Si", 0.3777, 0.6222, 0.0354], ["Si", 0.6292, 0.3811, 0.0359], ["Si", 0.8744, 0.1212, 0.0466], ["Si", 0.6199, 0.8698, 0.0375], ["Si", 0.8722, 0.6329, 0.0472], ["Si", 0.0148, 0.2163, 0.0027], ["Si", 0.2203, 0.008, 0.9984], ["Si", 0.9799, 0.7763, 0.0084], ["Si", 0.2521, 0.4706, 0.0012], ["Si", 0.467, 0.2739, 0.0003], ["Si", 0.7736, 0.9833, 0.0035], ["Si", 0.5363, 0.7164, 0.9911], ["Si", 0.7605, 0.5282, 0.9978], ["O", 0.1618, 0.1452, 0.674], ["Al", 0.3622, 0.5085, 0.678], ["O", 0.2427, 0.34, 0.6166], ["O", 0.1559, 0.3177, 0.8337], ["Al", 0.1261, 0.1424, 0.4872], ["O", 0.8846, 0.8827, 0.9873], ["Al", 0.2982, 0.032, 0.6535], ["O", 0.9169, 0.9262, 0.6582], ["O", 0.3902, 0.4114, 0.8126], ["Al", 0.7057, 0.6754, 0.5887], ["O", 0.8673, 0.4946, 0.9616], ["Al", 0.6281, 0.4462, 0.6379], ["O", 0.786, 0.4087, 0.8203], ["O", 0.2943, 0.6417, 0.6587], ["O", 0.0179, 0.7924, 0.5364], ["O", 0.3849, 0.3745, 0.4343], ["Al", 0.9547, 0.7198, 0.5798], ["O", 0.2661, 0.7882, 0.4592], ["O", 0.5868, 0.2188, 0.829], ["Al", 0.2327, 0.7441, 0.6242], ["O", 0.3851, 0.8774, 0.7925], ["Al", 0.651, 0.157, 0.7854], ["La", 0.263, 0.7335, 0.9225], ["O", 0.5451, 0.5284, 0.4655], ["O", 0.4643, 0.9789, 0.4664], ["Al", 0.0503, 0.8318, 0.666], ["Al", 0.9054, 0.3297, 0.4901], ["Al", 0.8209, 0.9527, 0.6135], ["O", 0.8008, 0.6084, 0.87], ["La", 0.2136, 0.4481, 0.7746], ["O", 0.8026, 0.6172, 0.7548], ["O", 0.4888, 0.7562, 0.9456], ["La", 0.2358, 0.3535, 0.9042], ["La", 0.9509, 0.7807, 0.7649], ["O", 0.8185, 0.1559, 0.6888], ["Al", 0.4542, 0.6739, 0.5618], ["O", 0.3926, 0.1759, 0.6684], ["La", 0.2179, 0.8535, 0.5197], ["O", 0.4279, 0.2581, 0.5618], ["O", 0.4368, 0.5752, 0.7199], ["O", 0.7174, 0.3722, 0.9048], ["Al", 0.0952, 0.9164, 0.836], ["O", 0.7134, 0.7295, 0.4626], ["O", 0.8724, 0.1963, 0.8882], ["O", 0.3015, 0.6322, 0.8001], ["O", 0.7008, 0.4015, 0.6829], ["Al", 0.8422, 0.428, 0.581], ["O", 0.5542, 0.0363, 0.763], ["O", 0.2038, 0.2314, 0.4541], ["La", 0.8721, 0.9515, 0.5149], ["La", 0.6015, 0.3818, 0.5259], ["Al", 0.2633, 0.2744, 0.6661], ["O", 0.4038, 0.2465, 0.8834], ["O", 0.353, 0.1493, 0.8041], ["O", 0.8187, 0.3946, 0.529], ["O", 0.7877, 0.0881, 0.8037], ["O", 0.1375, 0.2062, 0.7628], ["Al", 0.1452, 0.0904, 0.7255], ["Al", 0.35, 0.1135, 0.5607], ["O", 0.6681, 0.9931, 0.624], ["Al", 0.4047, 0.5601, 0.8422], ["O", 0.1668, 0.5042, 0.9597], ["La", 0.9347, 0.2466, 0.8211], ["O", 0.2593, 0.0755, 0.6027], ["O", 0.879, 0.8781, 0.4353], ["O", 0.679, 0.9417, 0.5195], ["O", 0.8144, 0.8066, 0.5892], ["Al", 0.7843, 0.2986, 0.7138], ["O", 0.5229, 0.2033, 0.9619], ["O", 0.9936, 0.5465, 0.8078], ["O", 0.1012, 0.0765, 0.8382], ["O", 0.6567, 0.241, 0.7413], ["O", 0.2098, 0.8543, 0.8671], ["O", 0.9507, 0.3467, 0.6068], ["La", 0.581, 0.1021, 0.6835], ["O", 0.064, 0.7418, 0.7098], ["O", 0.015, 0.9977, 0.7303], ["O", 0.9356, 0.8964, 0.8414], ["O", 0.9756, 0.4363, 0.4585], ["O", 0.7253, 0.9614, 0.8829], ["O", 0.6221, 0.125, 0.4318], ["O", 0.0525, 0.0117, 0.4635], ["Al", 0.5312, 0.921, 0.6049], ["O", 0.1132, 0.112, 0.9834], ["Al", 0.8605, 0.4899, 0.7799], ["O", 0.463, 0.4312, 0.6412], ["O", 0.2534, 0.9253, 0.9593], ["Al", 0.9592, 0.5699, 0.8619], ["O", 0.0419, 0.7044, 0.9704], ["O", 0.9845, 0.4343, 0.8957], ["O", 0.6544, 0.6234, 0.9794], ["O", 0.8927, 0.361, 0.7488], ["O", 0.066, 0.7383, 0.6196], ["O", 0.5589, 0.7676, 0.5915], ["O", 0.0038, 0.2161, 0.5121], ["Al", 0.6363, 0.8902, 0.7594], ["La", 0.3219, 0.769, 0.7269], ["Al", 0.1958, 0.1762, 0.8119], ["O", 0.5411, 0.8053, 0.7275], ["O", 0.053, 0.6528, 0.8952], ["Al", 0.2944, 0.7839, 0.8243], ["O", 0.1444, 0.828, 0.7934], ["O", 0.9472, 0.2569, 0.9603], ["O", 0.8599, 0.5894, 0.5826], ["O", 0.1226, 0.6164, 0.4328], ["La", 0.9185, 0.0182, 0.9195], ["O", 0.2927, 0.0127, 0.7294], ["O", 0.6398, 0.6066, 0.5409], ["Al", 0.877, 0.0146, 0.7039], ["O", 0.4412, 0.9495, 0.6485], ["O", 0.7764, 0.2673, 0.4644], ["O", 0.2073, 0.8831, 0.6572], ["O", 0.5659, 0.5453, 0.8539], ["La", 0.6404, 0.6242, 0.7098], ["O", 0.4564, 0.9851, 0.5575], ["O", 0.4789, 0.7584, 0.512], ["Al", 0.7854, 0.9509, 0.8331], ["Al", 0.5996, 0.6626, 0.4914], ["Al", 0.4367, 0.2693, 0.8319], ["Al", 0.7069, 0.4746, 0.8623], ["La", 0.6188, 0.1701, 0.9038], ["O", 0.9074, 0.0408, 0.5798], ["O", 0.4142, 0.7292, 0.8601], ["O", 0.6917, 0.8437, 0.8078], ["La", 0.0596, 0.1925, 0.5916], ["O", 0.3079, 0.7435, 0.5767], ["O", 0.425, 0.5122, 0.5624], ["O", 0.3546, 0.3699, 0.9821], ["O", 0.7693, 0.92, 0.7293], ["O", 0.2649, 0.3973, 0.7012], ["La", 0.6149, 0.7475, 0.8802], ["O", 0.6845, 0.3842, 0.5929], ["O", 0.7487, 0.053, 0.9598], ["O", 0.2286, 0.0826, 0.5241], ["Al", 0.3919, 0.0221, 0.7728], ["Al", 0.3795, 0.3863, 0.5932], ["Al", 0.8714, 0.3452, 0.922], ["O", 0.3097, 0.5283, 0.8857], ["Al", 0.5266, 0.9196, 0.5116], ["Al", 0.0172, 0.5667, 0.9414], ["O", 0.6652, 0.6038, 0.6367]]}, "definitions": "The barrier for holes is the channel's valence edge less the insulator's, and that for electrons is the insulator's conduction edge less the channel's. By our own rule, the glass's valence edge passes over one filled level for every 20 anions, which in oxides usually puts it 0.2 to 0.7 eV under the highest, and with nitrogen can put it further. Its conduction edge passes over up to as many empty levels that are spread over fewer than ten atoms.", "run_times": ["r²SCAN and HSE06 on the channel's crystal in our DFT code (8 atoms): 26 s on 16 vCPUs (Intel Xeon).", "melt, quench and vibrations of the glass with PET-MAD, 6 runs (110 atoms): 1,191 to 2,491 s each on 4 vCPUs (AMD EPYC, Intel Xeon).", "r²SCAN relaxation of the glass in our DFT code, 6 runs (110 atoms): 117 to 290 s each on 16 vCPUs (AMD EPYC).", "levels of the glass in our DFT code, once with HSE06 and twice with dielectric-dependent PBE0, 6 runs (110 atoms): 220 to 383 s each on 16 vCPUs (AMD EPYC, Intel Xeon).", "melt and quench of the insulator on the channel with PET-MAD, 10 runs (229 atoms): 873 to 1,514 s each on 16 vCPUs (AMD EPYC, Intel Xeon).", "r²SCAN relaxation of the stack in our DFT code, 10 runs (229 atoms): 102 to 176 s each on 16 vCPUs (AMD EPYC, Intel Xeon)."]}